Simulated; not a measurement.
{"material": "4 layers of BN, stacked as Ab Bc Ab Bc", "series": ["4 layers of BN: the stacking changes", "BN in alternating (ABA) stacking: the number of layers changes"], "method": "Plane-wave PAW DFT in VASP, with static nuclei and a dipole correction, for a free-standing stack. It's relaxed in r²SCAN+rVV10 at 550 eV and 15×15 k-points, and again in each of rev-vdW-DF2, optB86b-vdW and LDA, on that method's own lattice. The lattice is the lone layer's. HSE06-D3(BJ) gives single points on the r²SCAN+rVV10 structures, at 450 eV and 12×12 k-points. Levels are generalised Kohn–Sham ones, on the mesh and the lines of symmetry, or for HSE06 on its mesh and at the main method's edges and valleys. Spin–orbit coupling is left out unless it's named, and starts with spin were tried in r²SCAN+rVV10. Each layer's type of structure is assumed, and it may never have been made in that form. The stacking is chosen, and keeps its threefold symmetry. It needn't be the lowest. The FFT grids are set by hand, so that compared runs share them, and VASP warns wherever one is under its accurate size.", "definitions": "A stacking's letters are its planes' sites from the bottom, with capitals for the anions and a space between layers. Two layers are parallel if the sites run the same way from the first plane of each to its second. The binding energy is against the layers alone on the same lattice, per area of one interface, and a spacing is between the facing planes of atoms. The potential's step is the electrostatic potential in the vacuum above less that below, and so is positive where the dipole points up. An electron's vacuum level is that much higher below than above. The polarisation is the dipole per area, which is ε₀ times the step. The moved electrons are those that cross the middle of a gap as the layers are put together.", "known_errors": ["Against measurements, r²SCAN+rVV10's mean absolute error, as a share of their mean, is 16% for the steps of BN's and four dichalcogenides' parallel stacks of 2 to 6 layers (chiefly Wang et al., arXiv:2108.07659, and Cao et al., arXiv:2407.20303; 14 values, mostly too low; 18% in changes between like cases, with 13 of 16 the right way; mark met); 0.3% for hexagonal layers' lattice constants, against their bulk crystals' (11 values, mostly too high; 2.2% in changes between like cases, with 53 of 53 the right way; mark met); 1.6% for the distances between layers' middles, against their bulk crystals' (13 values, mostly too high; 3.4% in changes between like cases, with 67 of 67 the right way; mark met). The marks are our own, and were set beforehand.", "r²SCAN+rVV10's steps are 10% off measured ones in bilayers and 20% in thicker stacks, for BN and dichalcogenides. It puts MoS₂'s above those of WS₂, MoSe₂ and WSe₂, where the one study of all four puts it lowest.", "The LDA has no long-range dispersion. Its binding energies in an early sample of bilayers differ from r²SCAN+rVV10's by 34% (144 cases, mostly below, and 50% at worst).", "Band edges and gaps weren't checked against measurements. These methods' gaps, HSE06's included, are usually under a free layer's quasiparticle gap."], "layers": [{"layer": "BN", "structure": "a flat honeycomb", "r²SCAN+rVV10": {"own_lattice_constant_A": 2.498, "strain_percent": 0.0, "size_of_its_own_step_V": 0.0}}], "each_layer_against_the_one_below": ["parallel", "parallel", "parallel"], "lattice_constant_A": {"r²SCAN+rVV10": 2.498, "rev-vdW-DF2": 2.509, "optB86b-vdW": 2.51, "LDA": 2.489}, "binding_energy_meV_per_A2": {"r²SCAN+rVV10": 21.26, "LDA": 10.31}, "spacings_from_the_bottom_A": {"r²SCAN+rVV10": [3.277, 3.264, 3.276], "rev-vdW-DF2": [3.272, 3.259, 3.27], "optB86b-vdW": [3.258, 3.247, 3.256], "LDA": [3.226, 3.229, 3.224]}, "potential's_step_mV": {"r²SCAN+rVV10": 115.9, "rev-vdW-DF2": 133.8, "optB86b-vdW": 139.3, "LDA": 151.6, "HSE06-D3(BJ)": 109.6}, "methods_agree_on_its_sign": "yes", "polarisation_pC_per_m": {"r²SCAN+rVV10": 1.026, "rev-vdW-DF2": 1.185, "optB86b-vdW": 1.233, "LDA": 1.342, "HSE06-D3(BJ)": 0.97}, "rise_of_the_mean_potential_at_the_atoms_from_each_layer_to_the_next_mV": {"r²SCAN+rVV10": [138.4, -115.7, 90.4], "rev-vdW-DF2": [156.9, -130.2, 102.9], "rev-vdW-DF2 with spin–orbit coupling": [156.9, -130.2, 102.9], "optB86b-vdW": [156.8, -134.1, 112.4], "LDA": [157.4, -136.2, 126.2], "HSE06": [130.0, -110.4, 87.7]}, "electrons_moved_up_across_each_gap_1e12_per_cm2": {"r²SCAN+rVV10": [-3.28, 3.25, -2.98]}, "gap_eV": {"r²SCAN+rVV10": 4.941, "rev-vdW-DF2": 4.314, "rev-vdW-DF2 with spin–orbit coupling": 4.314, "optB86b-vdW": 4.327, "LDA": 4.2, "HSE06": 5.678}, "valence_and_conduction_edges_against_the_vacuum_above_eV": {"r²SCAN+rVV10": [-5.976, -1.035], "rev-vdW-DF2": [-5.903, -1.59], "rev-vdW-DF2 with spin–orbit coupling": [-5.903, -1.59], "optB86b-vdW": [-5.867, -1.54], "LDA": [-5.984, -1.784], "HSE06": [-6.513, -0.835]}, "their_places": {"r²SCAN+rVV10": ["K, with 97%, 0%, 3% and 0% on the layers from the bottom", "M, with 8%, 49%, 30% and 12% on the layers from the bottom"], "rev-vdW-DF2 with spin–orbit coupling": ["K, with 98%, 0%, 2% and 0% on the layers from the bottom", "M, with 8%, 49%, 29% and 13% on the layers from the bottom"], "HSE06": ["K, with 97%, 0%, 3% and 0% on the layers from the bottom", "M, with 9%, 46%, 31% and 14% on the layers from the bottom"]}, "r²SCAN+rVV10_structure": {"cell_A": [[2.1632, -1.2489, 0.0], [2.1632, 1.2489, 0.0], [0.0, 0.0, 24.0]], "fractional_positions": {"N": "0.0000 0.0000 0.2954; 0.3333 0.3333 0.4320; 0.0000 0.0000 0.5680; 0.3333 0.3333 0.7045", "B": "0.3333 0.3333 0.2955; 0.6667 0.6667 0.4320; 0.3333 0.3333 0.5680; 0.6667 0.6667 0.7045"}}, "run_times": ["r²SCAN+rVV10 relaxation in VASP, 3 runs (2 atoms): 38 to 69 s each on 8 vCPUs (AMD EPYC).", "r²SCAN+rVV10 relaxation in VASP (8 atoms): 348 s on 16 vCPUs (Intel Xeon).", "r²SCAN+rVV10 single point and bands in VASP (8 atoms): 142 s on 32 vCPUs (AMD EPYC).", "rev-vdW-DF2 relaxation in VASP, 3 runs (2 to 8 atoms): 31 to 186 s each on 8 vCPUs (AMD EPYC).", "rev-vdW-DF2 single point and bands in VASP (8 atoms): 77 s on 16 vCPUs (Intel Xeon).", "rev-vdW-DF2 single point and bands with spin–orbit coupling in VASP (8 atoms): 227 s on 32 vCPUs (AMD EPYC).", "optB86b-vdW relaxation in VASP, 3 runs (2 to 8 atoms): 43 to 250 s each on 8 vCPUs (AMD EPYC, Intel Xeon).", "optB86b-vdW single point and bands in VASP (8 atoms): 79 s on 16 vCPUs (Intel Xeon).", "LDA relaxation in VASP, 3 runs (2 to 8 atoms): 16 to 144 s each on 8 vCPUs (AMD EPYC, Intel Xeon).", "LDA single point and bands in VASP (8 atoms): 55 s on 16 vCPUs (AMD EPYC).", "r²SCAN+rVV10 single points with spin in VASP (8 atoms): 391 s on 16 vCPUs (AMD EPYC).", "r²SCAN+rVV10 single points of the layers, together and alone, in VASP (8 atoms): 153 s on 16 vCPUs (AMD EPYC).", "HSE06-D3(BJ) single point in VASP (8 atoms): 345 s on 32 vCPUs (AMD EPYC)."]}